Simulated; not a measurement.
{"material": "amorphous Hf₇₉La₂₁ oxynitride with 7% N", "nominal_atomic_percent": {"Hf": 27.91, "La": 7.42, "N": 4.53, "O": 60.15}, "how_its_cells_were_made": "The learned potential PET-MAD-S 1.6 cooled 6 melts of about 100 atoms (starting temperature 4400 to 4500 K) at 97 to 99 K/ps, with its pressure corrected to DFT's, to 45% of their starting temperature, and then to 300 K in a few ps. VASP, in r²SCAN+rVV10 without spin, then relaxed each glass's atoms and volume at 0 K. Springs kept the hot anions from pairing. So fast a quench leaves more disorder than a real glass has, and the composition may really crystallise or unmix.", "cell": "Number 6 of 6. One cell's values scatter about the glass's.", "atoms_in_the_cell": {"Hf": 28, "La": 8, "N": 4, "O": 62}, "structure": {"method": "A learned potential's quench, last relaxed in r²SCAN+rVV10 by our DFT code.", "cubic_cell_side_angstrom": 11.282, "positions_angstrom": {"Hf": [[1.04, 7.7, 1.27], [3.15, 10.43, 3.02], [4.84, 2.62, 10.33], [11.14, 9.46, 7.98], [10.19, 1.04, 7.31], [7.79, 8.03, 6.12], [7.88, 9.16, 0.72], [5.35, 10.87, 0.01], [9.02, 0.66, 10.42], [9.88, 4.67, 6.03], [4.59, 2.24, 5.11], [9.04, 2.39, 3.72], [0.78, 6.53, 7.24], [0.14, 8.71, 4.57], [6.85, 5.15, 5.1], [5.81, 10.61, 5.79], [6.41, 1.19, 2.42], [11.0, 11.12, 1.76], [0.65, 5.03, 3.37], [6.98, 2.79, 7.32], [2.86, 2.21, 2.29], [7.95, 9.49, 8.68], [5.53, 4.53, 1.82], [11.0, 2.87, 0.55], [8.92, 10.59, 4.86], [4.1, 7.77, 0.34], [9.95, 7.06, 9.73], [9.58, 3.82, 9.08]], "La": [[6.69, 5.94, 9.4], [2.25, 4.92, 10.9], [5.82, 7.98, 3.2], [1.76, 3.41, 7.66], [1.92, 0.01, 10.47], [3.45, 8.32, 8.45], [2.23, 11.22, 6.29], [8.75, 5.69, 1.4]], "N": [[0.49, 5.42, 5.55], [8.28, 8.07, 10.31], [7.75, 10.33, 6.73], [9.83, 10.8, 8.91]], "O": [[10.46, 10.2, 3.46], [2.41, 5.9, 8.03], [4.8, 2.94, 3.12], [5.55, 3.89, 5.98], [3.14, 1.03, 4.09], [4.28, 0.4, 1.67], [10.9, 10.59, 6.28], [8.15, 0.55, 3.42], [4.17, 0.8, 10.07], [9.19, 2.67, 10.79], [0.18, 3.84, 9.97], [10.44, 5.61, 8.06], [5.74, 0.77, 4.3], [8.04, 7.82, 2.12], [10.5, 3.14, 7.26], [6.7, 4.89, 0.32], [7.5, 2.95, 2.54], [8.55, 1.9, 8.4], [1.76, 10.05, 8.5], [9.21, 10.7, 0.74], [1.9, 3.51, 3.43], [8.06, 4.54, 7.76], [6.68, 10.65, 1.64], [5.78, 1.3, 6.65], [10.75, 4.52, 1.64], [10.1, 4.13, 4.04], [2.23, 7.33, 10.96], [6.03, 3.4, 8.94], [4.28, 10.02, 6.94], [7.15, 9.35, 4.58], [10.68, 7.02, 0.31], [1.69, 0.44, 1.99], [1.0, 8.35, 6.42], [9.42, 8.23, 7.85], [6.74, 5.48, 3.19], [0.65, 9.64, 0.76], [10.41, 1.81, 2.29], [8.95, 5.37, 10.23], [8.07, 3.42, 5.44], [4.61, 6.79, 9.91], [6.12, 6.98, 5.41], [1.71, 9.92, 4.3], [4.59, 9.73, 4.2], [1.69, 2.68, 0.67], [9.57, 1.24, 5.39], [11.04, 0.88, 11.11], [1.76, 5.81, 1.81], [3.84, 9.59, 10.5], [0.25, 7.3, 3.21], [4.08, 3.55, 0.73], [0.43, 7.78, 8.98], [4.64, 6.3, 1.68], [3.11, 2.13, 6.42], [6.74, 7.98, 7.91], [3.19, 3.35, 9.45], [3.07, 8.69, 1.93], [5.85, 8.74, 0.54], [7.2, 10.75, 10.16], [6.18, 1.61, 0.33], [9.54, 8.6, 5.2], [0.82, 1.21, 7.85], [8.55, 6.14, 5.65]]}}, "density": {"method": "The volume that VASP's r²SCAN+rVV10 gave after the learned potential's quench.", "known_error": "It was 4% from the measured density (root mean square) in 45 oxide glasses and dense films.", "g_per_cm3": 8.28}, "thermal_conductivity": {"method": "Calculated by the harmonic theory of Allen and Feldman, in r²SCAN+rVV10 without spin, by our plane-wave PAW DFT code. That relaxed the cell's atoms again at its volume, to 0.003 eV/Å, and found its force constants by perturbation theory, at 500 eV and Γ. They were interpolated to 4×4×4 wavevectors, with the long-ranged forces of the Born charges. A mode's diffusivity sums its couplings to the others by the heat flux, and we gave that sum's delta function a Gaussian's standard deviation of 1 meV, which is four spacings of the lower half of the modes. The modes have Bose–Einstein statistics, and the structure is frozen at every temperature. Anharmonicity, the long free paths of sound waves, any electrons' heat and a film's interfaces are left out.", "known_error": "It usually reads low, and it failed its check on films. For about 55 bulk oxide glasses at room temperature, it gave a median 0.8 of the measured value, and 0.65 to 1.1 for eight in ten. About a quarter of those were measured as diffusivities, which we multiplied by our own heat capacities. For 19 oxide and nitride films the median was 0.8 too, but that range was 0.5 to 1.6, and it predicted the changes between one laboratory's films no better than assuming none. In–Zn and In–Ga–Zn oxides read 0.45 to 0.75, and no oxide of Hf or Zr could be checked. Other temperatures are nearly unchecked, and the cold values can be much lower still, as Si₃N₄'s was at 100 K.", "at_300_k_w_per_m_k": 0.759, "along_x_y_and_z_at_300_k_w_per_m_k": [0.736, 0.805, 0.735], "by_temperature_w_per_m_k": {"100 K": 0.396, "150 K": 0.534, "200 K": 0.635, "250 K": 0.707, "300 K": 0.759, "400 K": 0.822, "500 K": 0.857, "600 K": 0.878}}, "dielectric_response": {"method": "Perturbation theory in r²SCAN+rVV10 by our DFT code, on a shifted 2×2×2 mesh, with the ions' part from the harmonic modes at Γ. One soft mode can dominate that part in a cell.", "known_error": "These weren't themselves checked against measurements. In 356 oxide cells both constants were a median 2% above those of a method in VASP, whose static constant erred by about 25% against measured oxides. That one was 1.6 to 1.8 times too high for five of nine films with much La or Zr, and only 0.4 to 0.6 of the four highest measured constants, those of Nb₂O₅, SrTa₂O₆, LaLuO₃ and a bismuth borate.", "electronic_dielectric_constant": 4.29, "static_dielectric_constant": 19.0, "mean_born_charges_e": {"Hf": 4.79, "La": 4.26, "N": -3.01, "O": -2.52}}, "run_times": ["r²SCAN+rVV10 relaxation, perturbation theory with a field and Allen–Feldman sums in our DFT code (102 atoms): 974 s on 16 vCPUs (AMD EPYC)."]}